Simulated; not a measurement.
{"formula": "Fe2InO4", "space_group": "C2/m", "property": "vacancy", "of": {"defect": "Fe vacancy", "charge": 0}, "method": {"name": "r²SCAN+U (U = 2.5 eV on Fe) supercell, relaxed in a fixed cell", "program": "dft", "known_error": ""}, "notes": ["The remaining notes are on the crystal's structure and ground state.", "r²SCAN+U can choose the wrong magnetic order, or give one to a crystal that really has none.", "With a U, an order of the d orbitals can distort a crystal far more than it really does."], "caution": "The crystal's structure or ground state is in some doubt; see the notes after the results.", "values": {"formation_energy_with_its_atom_put_in_its_element_eV": null, "element_as": null, "change_of_net_moment_muB": null}, "structure": {"cell": {"a": 5.824, "b": 3.383, "c": 8.745, "beta": 101.99}, "sites": [["Fe", "4i", 0.2153, 0, 0.6455], ["In", "2a", 0, 0, 0], ["O", "4i", 0.1306, 0, 0.3872], ["O", "4i", 0.2961, 0, 0.8783]], "relaxed_in": "r²SCAN+U (U = 2.5 eV on Fe)", "starting_structure": "a calculated one from the Materials Project"}, "ground_state": {"method": "r²SCAN+U", "program": "dft", "energy_above_hull_meV_per_atom": 49, "magnetic_order": "antiferromagnetic"}, "notes_on_the_results": {"notes": ["Its energy isn't settled. Its run on the final, finer k-points didn't finish, which leaves only its energy on the relaxation's. The crystal itself has a lower form, into which the defect lets it relax. With the atom put back, the supercell of 84 atoms relaxes to 29 meV per atom under the crystal, or 2.44 eV in all. There O has moved furthest, by 0.18 Å, and to within 0.1 Å the space group is P1. In a supercell of 84 atoms that repeats every 10.1 Å, the calculation gave 2.15 eV for the vacancy, against Fe's fitted energy. The vacancy is set against the supercell relaxed without it, which lies 2.44 eV under the undistorted crystal. The cell's net moment changed by 6.01 μB. A lone vacancy's energy in this crystal may be very different, so nothing here counts as a value. A learned potential (PET-OMat) finds the crystal itself ready to distort, as DFT does, so DFT started from the undistorted crystal. Other minima weren't looked for, and one may be lower.", "The remaining notes are on the crystal's structure and ground state.", "The crystal's relaxation began in space group R-3m with 7 atoms in the primitive cell, and didn't keep that symmetry.", "The lowest calculated mixture of competing phases rests on the fitted energy of Fe, with which that metal's compounds are usually off by 0.1 eV for each of its atoms, and seldom by over 0.3. Alloys and other metal-rich compounds of Fe are left out in r²SCAN+U, and one of them might lower the mixture.", "The crystal comes out as a metal with its U, which suits insulators: a U favours moments, and an order of charges or orbitals that would open a gap can be missed."]}, "run_times": {"this_property": ["The learned potential PET-OMat, relaxations of a supercell with a vacancy (83 atoms, 1 defect position): 36 s on 16 vCPUs (AMD EPYC).", "r²SCAN+U relaxation in a fixed cell, 2 runs (16 k-points, spin-polarised): 19 min (83 atoms, 18 steps) and 28 min (84 atoms, 12 steps) on 16 vCPUs.", "r²SCAN+U single point, 3 runs (spin-polarised): from 19 s (14 atoms, 96 k-points) to 10 min (84 atoms, 16 k-points) on 16 vCPUs (AMD EPYC), summing to 13 min.", "r²SCAN+U single point, with its SCF unconverged, 2 runs (83 atoms, 144 k-points, spin-polarised): 63 min to 2.0 h each on 32 vCPUs.", "r²SCAN+U single point, out of memory (83 atoms, 144 k-points, spin-polarised): 16 s on 32 vCPUs (AMD EPYC).", "Together these used 115 vCPU-hours.", "Its runs, timed or not, include those on the perfect crystal, but not any shared ones behind its element's energy."]}}